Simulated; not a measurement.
{"formula": "ZnSc2S4", "space_group": "Fd-3m", "property": "the gap and the moments in a hybrid functional", "method": {"name": "a hybrid functional, starting from the crystal as relaxed in r²SCAN", "program": "dft", "settings": {"hybrid": "r2SCAN0"}, "run_in": "r²SCAN0", "as_run": ["The DFT code calculated the crystal as relaxed in r²SCAN, with no atom moved, in r²SCAN0, which has 25% exact exchange at every range, with the rest of exchange and correlation from r²SCAN."], "in_general": "Bands and any moments are made self-consistent in the hybrid from the ground state's magnetic order, with atoms held and without spin–orbit coupling. The less a crystal screens, the more exact exchange it needs. In our tests against 125 nonmagnetic solids' measured gaps, HSE06 was mostly nearer where PBE0 gave under 5 eV, which averaged 0.5 too wide. PBE0 was nearer above. Beyond 6.5 eV both fell short. The DFT code gives the levels and the moments, and our own scripts find the band edges among them."}, "notes": ["The DFT code calculated the crystal as relaxed in r²SCAN, with no atom moved, in r²SCAN0, which has 25% exact exchange at every range, with the rest of exchange and correlation from r²SCAN."], "structure": {"origin_choice": 2, "cell": {"a": 10.491}, "sites": [["Zn", "8a", 0.125, 0.125, 0.125], ["Sc", "16d", 0.5, 0.5, 0.5], ["S", "32e", 0.2545, 0.2545, 0.2545]], "relaxed_in": "r²SCAN", "starting_structure": "a calculated one from the Materials Project"}, "values": {"band_gap_by_r²SCAN0_in_eV": 2.51}, "notes_on_the_results": {"notes": ["Band gap (r²SCAN0): 2.51 eV, direct, at Γ. r²SCAN's own gap is 0.93 eV, and direct."]}, "run_times": {"this_calculation": ["r²SCAN0 single point (14 atoms, 4×4×4 k-mesh): 46 s on 16 vCPUs (Intel Xeon)."]}}